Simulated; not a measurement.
{"title": "Selective deposition: MoO₂Cl₂ [dichlorodioxomolybdenum] on a layer of the inhibitor HCOOH [formic acid] on amorphous Al₂O₃ with 7.2 OH per nm²", "layer": {"each_molecule_binds_by": "HCOOH + OH* → CHO₂* + H₂O", "molecules_in_the_full_cell": 5, "molecules_per_nm2": 4.5, "note": "The layer is taken as given here, whether or not it would form and last at a process's temperature."}, "notation": "A star marks what is bound to the surface, and an inhibitor's group is written as its formula in square brackets.", "series": [{"series": "Selective deposition: MoO₂Cl₂ [dichlorodioxomolybdenum] on a layer of HCOOH [formic acid] on each surface", "what_changes": "the surface"}, {"series": "Selective deposition: each precursor on a layer of HCOOH [formic acid] on amorphous Al₂O₃ with 7.2 OH per nm²", "what_changes": "the precursor"}, {"series": "Selective deposition: MoO₂Cl₂ [dichlorodioxomolybdenum] on a layer of each inhibitor on amorphous Al₂O₃ with 7.2 OH per nm²", "what_changes": "the inhibitor"}], "method": {"slab": "The slab was cut from a glass that the learned potential PET-MAD-S 1.6 quenched from the melt, and that r²SCAN+rVV10 relaxed to zero stress. Its lower part is held, and carries three split water molecules. That potential placed the water, and annealed the slab, and r²SCAN+rVV10 then chose among several forms. Learned potentials proposed the layer's packing. For this record DFT relaxed all but the 52 held atoms of the slab's 121 (Al₃₆C₅H₁₄O₆₆), in a periodic cell of 10.36 by 10.70 Å at 90° (1.11 nm²) that is 27.5 Å high. Those atoms and that height are the full layer's.", "dft": "Plane-wave PAW DFT, with a cutoff of 540 eV (around which the plane waves fade out), the Γ point alone, Gaussian smearing of 0.01 eV and a dipole correction. Each gas is one molecule in a box, at the same cutoff. Structures were converged on r²SCAN+rVV10's own forces, to 0.05 eV/Å, or at worst 0.1, unless a doubt says otherwise, by our optimiser, in which a learned potential only chooses the next point. Each energy is then a single point with a search for lower electronic states, magnetic ones included. The values in HSE06-D3(BJ), optB88-vdW, rev-vdW-DF2 and ωB97M-V are such single points on r²SCAN+rVV10's structures, and not those methods' own minima or saddles.", "search": "The structures were proposed by the potential PET-MAD (PET-MAD-S 1.6, learned from r²SCAN without spin), with D3(BJ) added. For binding, the whole precursor was dropped on the layer from up to 32 starts, and the lowest were briefly annealed with the layer. A reaction's own start counts as bound too, unless the potential's way in to it has a hump that would hinder it. A lower start behind such a hump is noted, or listed as a reaction if it binds by over 1.8 eV. Each search's energies count from the lowest, in DFT, of a few forms of the layer alone, among them any lower one that it had itself made. These reactions were searched, unless a note says otherwise: up to three sorts with the face itself, at the roomiest places that the layer leaves, and the likeliest of a few sorts of attack on the inhibitor. For each, the precursor was lowered into the layer from up to 32 starts, held with its bonds half made, and annealed. The lowest structures were climbed to saddles, or scanned along those bonds. Where the top was low, the precursor was also drawn back out by stages, to look for a higher point on its way in. DFT then converged the best path's top and its products, but didn't follow the path between them. A saddle has a negative curvature in DFT along the reacting bonds, and may have soft unstable motions besides. Where none was reached, the top is a structure that springs held, without the springs' energy, which can lie above or below the true saddle. Where the way in has a top too, the values are for the one whose free energy at 500 K is estimated to be higher, and each rate takes whichever is higher by its own method and temperature. A second learned potential also annealed some of the best structures, and its structure is used where DFT found that clearly lower. A lower pose or path, or another reaction altogether, may exist.", "states": "All of these are r²SCAN+rVV10's, unless a key names another method. An atom's number is its place in the cell, and a bonded neighbour is any atom within about 1.3 times the sum of the covalent radii, which at a saddle can be a mere contact. Energies count from the surface before the step, with any arriving gas far away. A slab's gap and edges are those of the whole thin slab at its k-points, surface states and underside included, so they aren't the material's own. The dipole is the whole cell's, and is positive where its positive end is on top. The room above a site is the mean distance to the inhibitors' nearest heavy atom from points 1.5, 3 and 4.5 Å above it, each counted up to 6 Å. Positions are those of the precursor and the atoms that hold it, with the vacuum along +z.", "rates": "Rates are by transition-state theory, from each named method's energies on r²SCAN+rVV10's structures, with a value for each temperature. The spread is the range of the methods' logarithms. rev-vdW-DF2 and optB88-vdW are close kin, so their agreement shows little. Gases are ideal, with their translation, rigid rotation, symmetry number and spin. Calculated vibrations are r²SCAN+rVV10's harmonic ones, of the whole molecule and of the surface's light atoms that it engages. A small imaginary one counts as real, and any under 50 cm⁻¹ is raised to that. Estimated vibrations come from a rule of ours, which turns a gas's rigid motions into soft vibrations and is fitted to calculated ones, so their prefactors are only typical ones. On 919 calculated states, most of them outside that fit, it misses the free energy's thermal part by 12% on average (about 13-fold in a rate at 280 °C), and by far more with bulky ligands, so it's shifted to match a like calculated state where there is one. Every site is taken to cover 0.2 nm², to match the calculated one, to ignore its neighbours and to trap each molecule that strikes it while it's empty. Desorption follows from that by detailed balance. “At once” marks a constant over kT/h, about 10¹³ s⁻¹, where this theory fails and no spread is given. A reaction's rate is how fast an unreacted site is converted for good, if that were its only reaction. A product can fall back until its by-product leaves, or until a further step uses it up, which is assumed to take a second. Only the time that a site spends unreacted is counted, so a rate can exceed that step's. The rate includes the wait for a molecule, so it can't exceed the collisions, and methods that all reach that limit may still differ on the barrier. Tunnelling, other conformers and a weakly bound molecule's free gliding are left out, so the spread isn't the whole error. These are single steps on an ideal face, and not rates of growth."}, "known_errors": ["This method's transition states missed our check against measurements: r²SCAN+rVV10 put 18 of 19, mostly of small molecules on silicon and metals, lower against the gas than experiments do, and was off by 0.38 eV on average (76% of their mean size, or 3.7 decades in a rate at 250 °C), and rev-vdW-DF2 by 0.30 eV (59%). A second check judged r²SCAN+rVV10's mean errors by pass marks that we fixed beforehand. Its measurements are mostly of small molecules, and its desorptions mostly of weakly bound ones, near 200 K. The 55 free-energy barriers to desorption from metals were 22% off, mostly too high, which passes, but is no better than guessing one value for all (rev-vdW-DF2 was 30% off, mostly too low, and misses). Without Au and Ag r²SCAN+rVV10's error is 32%, which would miss. The 31 on bare oxides and graphite were 18% off, which passes (rev-vdW-DF2 was 29% off, and misses). The 20 prefactors of desorption were 1.5 decades off, mostly too high, which only just passes, but is no better than guessing one value for all. The 16 free-energy barriers to a first reaction on metals were 26% off, mostly too low, which misses (rev-vdW-DF2 was 26% off, mostly too low, and misses). The 14 free-energy barriers to a layer's decomposition on metals were 51% off, mostly too high, which misses, and is no better than guessing one value for all (rev-vdW-DF2 was 50% off, and misses). The worst was four times too high, in a perfect layer that left its fragments no free site, and 3 more layers gave no value. The 10 chances that a precursor reacts at a collision were 4.2 decades off, too high in 8, which misses, and is no better than guessing one value for all (rev-vdW-DF2 was 4.0 decades off, too high in 8, and misses). About half of those references are our estimates from the dose that saturates a face, whereas the calculation is for its best site. The 12 chances that H₂ or CH₄ reacts at a collision with a metal were 1.6 decades off, too high in 12, which passes (rev-vdW-DF2 was 1.0 decades off, too high in 10, and passes). The 43 full layers' densities were 27% off, which misses. On metals the outcome was right for 42 of 43 molecules that react on heating, and 18 of 27 that leave whole, which misses. Another 5 of its slowest cases hadn't ended. No rate was checked for a precursor of Mo, Ru or Hf, on a native oxide, or for any precursor on a layer.", "The layer is one packing in a small periodic cell, on an ideal slab, and a missing molecule repeats in every cell. A real layer has a range of gaps, and boundaries and dirt, and can spread aside to make room. A co-reactant can also change it, as by hydrolysing a silane's remaining ligands. So these numbers don't say whether a real film grows. No barrier in a layer has been checked against a measurement.", "Forty cases on layers were searched again, from another seed and with twice the effort. In r²SCAN+rVV10, 76 bound states moved by 0.06 eV on average (5% of the binding), and three were lower by 0.2 to 0.9 eV. 126 reactions' tops moved by 0.15 eV (13% of their mean distance from the gas's level): 12 were lower by 0.2 to 1.3 eV, and 14 higher by 0.2 to 1.0. So the fastest rate at 250 °C moved over a hundredfold on 17 of 75 faces. Both searches share their potentials and their rules for sites, and can miss the same path.", "Outside the rates, energies are electronic ones, extrapolated to no smearing, with no zero-point, thermal or entropy terms and no spin–orbit coupling. They hold for this slab and coverage, and the slab's size wasn't varied for this case.", "These are calculated steps on ideal slabs, and no forecast of whether or where a film grows, even where the methods agree. A rule that we built on such steps called 22 of 50 published cases of selective deposition rightly (44%), where always saying “no selectivity” gets 25.", "The Al₂O₃ slab isn't in its lowest form. The values here count from the slab as it was prepared, unless they say otherwise."], "doubts": ["This is one patch of 1.1 nm² of one glass, whose sites differ from each other and from other patches'."], "on_the_full_layer": {"doubts": ["Some of these results are doubtful; see the notes after them."], "the_layer_alone": {"room_above_the_roomiest_site_Å": 3.0, "gap_eV": {"r²SCAN+rVV10": 4.61, "HSE06-D3(BJ)": 5.71}, "band_edges_from_the_vacuum_eV": {"r²SCAN+rVV10": {"highest_filled": -6.69, "lowest_empty": -2.08}, "HSE06-D3(BJ)": {"highest_filled": -7.54, "lowest_empty": -1.82}}, "dipole_e_Å": -0.24}, "binding": {"value": {"quantity": "adsorption energy of the whole precursor, which is negative where it binds", "eV": {"r²SCAN+rVV10": -1.01, "HSE06-D3(BJ)": -1.1, "optB88-vdW": -1.07, "rev-vdW-DF2": -0.83, "ωB97M-V": -1.09}, "agreement": "The slab's 5 methods with dispersion agree on the sign, and span 0.27 eV, or 27% of r²SCAN+rVV10's value."}, "held_by": "bonding of its Mo to an inhibitor's O", "shortest_distances_Å": {"its Mo to an inhibitor's O": 2.24}, "height_of_its_Mo_above_the_undisturbed_layer's_highest_heavy_atom_Å": 0.6, "bader_charge_of_the_bound_molecule_e": -0.09}, "reactions": [{"sort": "exchange of its Cl with the face's O–H", "equation": "O–H* + MoO₂Cl₂ → O–MoO₂Cl* + HCl"}, {"sort": "an attack at the O that anchors the inhibitor, with a ligand going to the face's Al", "equation": "[CHO₂]* + MoO₂Cl₂ → Cl* + [CHO₂]MoO₂Cl*", "outcome": "DFT converged a saddle. On the way in between the inhibitors, the potential found no hump that lay above both its own top of the reaction and a level 1.1 eV under the gas.", "doubts": ["Some of these results are doubtful; see the notes after them."], "values": [{"quantity": "energy of the saddle, from the layer and the gas apart", "eV": {"r²SCAN+rVV10": 0.34, "HSE06-D3(BJ)": 0.37, "optB88-vdW": 0.32, "rev-vdW-DF2": 0.5, "ωB97M-V": 0.31}, "agreement": "The slab's 5 methods with dispersion agree on the sign, and span 0.19 eV, or 56% of r²SCAN+rVV10's value."}, {"quantity": "barrier, from the bound precursor to the saddle", "eV": {"r²SCAN+rVV10": 1.35, "HSE06-D3(BJ)": 1.47, "optB88-vdW": 1.39, "rev-vdW-DF2": 1.33, "ωB97M-V": 1.4}, "agreement": "The slab's 5 methods with dispersion span 0.14 eV, or 10% of r²SCAN+rVV10's value."}, {"quantity": "reaction energy with all the products on the surface, from the layer and the gas apart", "eV": {"r²SCAN+rVV10": -0.64, "HSE06-D3(BJ)": -0.68, "optB88-vdW": -0.58, "rev-vdW-DF2": -0.37, "ωB97M-V": -0.72}, "agreement": "The slab's 5 methods with dispersion agree on the sign, and span 0.35 eV, or 55% of r²SCAN+rVV10's value."}], "states": [{"state": "the reaction's top", "energy_eV": 0.34, "lengths_Å": {"Mo122–O104": 2.09, "Cl125–Al74": 2.4, "Mo122–Cl125": 2.71, "O104–Al74": 2.29}, "height_of_its_Mo_above_the_undisturbed_layer's_highest_heavy_atom_Å": 1.1, "bonded_neighbours_Å": {"Al74": "O89 1.78, O76 1.87, O112 1.89, O78 1.92, O104 2.29, Cl125 2.40", "O104": "C103 1.29, Mo122 2.09, Al74 2.29", "Mo122": "O123 1.67, O124 1.69, O104 2.09, Cl126 2.26, Cl125 2.71", "Cl125": "Al74 2.40, Mo122 2.71"}, "bader_charges_e": {"Al74": 2.59, "O104": -1.28, "Mo122": 2.56, "Cl125": -0.73}, "gap_eV": {"r²SCAN+rVV10": 3.06, "HSE06-D3(BJ)": 4.18}, "dipole_e_Å": -0.6}, {"state": "the products on the surface", "energy_eV": -0.64, "lengths_Å": {"Mo122–O104": 2.13, "Cl125–Al74": 2.27, "Mo122–Cl125": 2.94, "O104–Al74": 4.15}, "height_of_its_Mo_above_the_undisturbed_layer's_highest_heavy_atom_Å": 1.2, "other_changes_among_the_surface's_own_bonds": "Al68–O102 formed", "bonded_neighbours_Å": {"Al74": "O89 1.76, O76 1.82, O78 1.88, O112 1.90, Cl125 2.27", "O104": "C103 1.27, Mo122 2.13", "Mo122": "O123 1.68, O124 1.68, O104 2.13, O116 2.14, Cl126 2.30, Cl125 2.94", "Cl125": "Al74 2.27, Mo122 2.94"}, "bader_charges_e": {"Al74": 2.58, "O104": -1.26, "Mo122": 2.62, "Cl125": -0.78}, "gap_eV": {"r²SCAN+rVV10": 3.02, "HSE06-D3(BJ)": 4.2}, "dipole_e_Å": -0.68}], "notes_on_the_results": {"doubts": ["Its saddle wasn't followed down to the reactants and the products.", "Bonds that the equation doesn't show have changed in the products on the surface (Al63–O102 parted), and its energy includes that."]}}], "rates": {"celsius": [250, 400, 550], "gas_pressure_Pa": 10, "log10_collisions_with_a_site_per_second": [4.2, 4.2, 4.1], "the_whole_molecule": {"vibrations": "estimated", "entropy_of_adsorption_J_per_mol_K_at_400_C_and_1_bar": -190, "desorption": {"log10_prefactor_per_second_at_400_C": 17.9, "arrhenius_activation_energy_eV_at_400_C": {"r²SCAN+rVV10": 0.98, "rev-vdW-DF2": 0.8, "optB88-vdW": 1.04, "HSE06-D3(BJ)": 1.07, "ωB97M-V": 1.06}, "log10_rate_constant_per_second": {"r²SCAN+rVV10": [8.4, 10.5, 11.9], "rev-vdW-DF2": [10.1, 11.9, 12.9], "optB88-vdW": [7.8, 10.1, 11.5], "HSE06-D3(BJ)": [7.5, 9.8, 11.3], "ωB97M-V": [7.6, 9.9, 11.3], "spread": [2.6, 2.1, 1.6]}}, "log10_share_of_sites_taken_if_it_did_not_react": {"r²SCAN+rVV10": [-4.2, -6.4, -7.7], "rev-vdW-DF2": [-5.9, -7.7, -8.8], "optB88-vdW": [-3.6, -5.9, -7.4], "HSE06-D3(BJ)": [-3.3, -5.7, -7.2], "ωB97M-V": [-3.4, -5.7, -7.2], "spread": [2.6, 2.0, 1.6]}}, "reactions": [{"equation": "O–H* + MoO₂Cl₂ → O–MoO₂Cl* + HCl"}, {"equation": "[CHO₂]* + MoO₂Cl₂ → Cl* + [CHO₂]MoO₂Cl*, where the inhibitor's group is in square brackets", "note": "By r²SCAN+rVV10 at 250 °C its product mostly falls back, so its rate rests on the assumed further step, and would be higher if that is quicker.", "vibrations": "calculated and estimated", "over_its_transition_state_from_the_bound_molecule": {"log10_prefactor_per_second_at_400_C": 13.1, "log10_rate_constant_per_second": {"r²SCAN+rVV10": [-1.0, 2.1, 4.1], "rev-vdW-DF2": [-0.8, 2.3, 4.3], "optB88-vdW": [-1.4, 1.9, 3.9], "HSE06-D3(BJ)": [-2.1, 1.2, 3.4], "ωB97M-V": [-1.5, 1.8, 3.8], "spread": [1.3, 1.1, 0.9]}}, "log10_rate_per_site_per_second_if_it_were_the_only_reaction": {"r²SCAN+rVV10": [-8.4, -9.7, -10.5], "rev-vdW-DF2": [-11.0, -11.7, -12.1], "optB88-vdW": [-9.0, -10.1, -10.9], "HSE06-D3(BJ)": [-8.0, -9.4, -10.2], "ωB97M-V": [-7.7, -9.1, -10.0], "spread": [3.3, 2.6, 2.1]}}]}, "notes_on_the_results": {"doubts": ["D3's coefficients for Mo switch near these structures, by a step of about 0.10 eV for each such atom, so HSE06-D3(BJ)'s values are less sure."]}}, "on_the_layer_with_one_molecule_missing": {"doubts": ["Some of these results are doubtful; see the notes after them."], "the_layer_alone": {"room_above_the_roomiest_site_Å": 3.4, "gap_eV": {"r²SCAN+rVV10": 4.69, "HSE06-D3(BJ)": 5.75}, "band_edges_from_the_vacuum_eV": {"r²SCAN+rVV10": {"highest_filled": -6.86, "lowest_empty": -2.17}, "HSE06-D3(BJ)": {"highest_filled": -7.67, "lowest_empty": -1.92}}, "dipole_e_Å": -0.28}, "binding": {"value": {"quantity": "adsorption energy of the whole precursor, which is negative where it binds", "eV": {"r²SCAN+rVV10": -0.91, "HSE06-D3(BJ)": -0.96, "optB88-vdW": -0.94, "rev-vdW-DF2": -0.73, "ωB97M-V": -0.88}, "agreement": "The slab's 5 methods with dispersion agree on the sign, and span 0.23 eV, or 25% of r²SCAN+rVV10's value."}, "held_by": "bonding of its O to the face's Al", "shortest_distances_Å": {"its O to the face's Al": 2.04}, "height_of_its_Mo_above_the_undisturbed_layer's_highest_heavy_atom_Å": 0.5, "bader_charge_of_the_bound_molecule_e": -0.02}, "reactions": [{"sort": "exchange of its Cl with the face's O–H", "equation": "O–H* + MoO₂Cl₂ → O–MoO₂Cl* + HCl", "outcome": "DFT converged a saddle, which in the learned potential leads from the whole precursor to the products. On the way in between the inhibitors, the potential found no hump that lay above both its own top of the reaction and a level 1.1 eV under the gas.", "doubts": ["Some of these results are doubtful; see the notes after them."], "values": [{"quantity": "energy of the saddle, from the layer and the gas apart", "eV": {"r²SCAN+rVV10": 0.19, "HSE06-D3(BJ)": 0.24, "optB88-vdW": 0.24, "rev-vdW-DF2": 0.46, "ωB97M-V": 0.33}, "agreement": "The slab's 5 methods with dispersion agree on the sign, and span 0.27 eV, or 142% of r²SCAN+rVV10's value."}, {"quantity": "barrier, from the bound precursor to the saddle", "eV": {"r²SCAN+rVV10": 1.09, "HSE06-D3(BJ)": 1.19, "optB88-vdW": 1.18, "rev-vdW-DF2": 1.19, "ωB97M-V": 1.21}, "agreement": "The slab's 5 methods with dispersion span 0.12 eV, or 11% of r²SCAN+rVV10's value."}, {"quantity": "reaction energy with all the products on the surface, from the layer and the gas apart", "eV": {"r²SCAN+rVV10": -0.19, "HSE06-D3(BJ)": -0.23, "optB88-vdW": -0.21, "rev-vdW-DF2": 0.04, "ωB97M-V": -0.17}, "agreement": "The slab's 5 methods with dispersion disagree on the sign, and span 0.27 eV, or 142% of r²SCAN+rVV10's value."}, {"quantity": "reaction energy with its last product in the gas, from the layer and the gas apart", "eV": {"r²SCAN+rVV10": 0.33, "HSE06-D3(BJ)": 0.3, "optB88-vdW": 0.34, "rev-vdW-DF2": 0.51, "ωB97M-V": 0.35}, "agreement": "The slab's 5 methods with dispersion agree on the sign, and span 0.21 eV, or 64% of r²SCAN+rVV10's value."}], "notes": ["HSE06-D3(BJ)'s values are less sure, since the program warned of the reaction's top (dispersion reference change)."], "states": [{"state": "the reaction's top", "energy_eV": 0.19, "lengths_Å": {"H100–Cl123": 1.68, "Mo120–O71": 2.15, "O71–H100": 1.1, "Mo120–Cl123": 3.54}, "height_of_its_Mo_above_the_undisturbed_layer's_highest_heavy_atom_Å": -0.8, "bonded_neighbours_Å": {"O71": "H100 1.10, Al88 1.92, Al89 1.94, Mo120 2.15", "H100": "O71 1.10, Cl123 1.68", "Mo120": "O122 1.67, O121 1.73, O71 2.15, O116 2.18, Cl124 2.23", "Cl123": "H100 1.68"}, "bader_charges_e": {"O71": -1.44, "H100": 0.57, "Mo120": 2.6, "Cl123": -0.69}, "gap_eV": {"r²SCAN+rVV10": 1.69, "HSE06-D3(BJ)": 2.58}, "dipole_e_Å": -0.42}, {"state": "the products on the surface", "energy_eV": -0.19, "lengths_Å": {"H100–Cl123": 1.31, "Mo120–O71": 1.89, "O71–H100": 3.94, "Mo120–Cl123": 4.74}, "height_of_its_Mo_above_the_undisturbed_layer's_highest_heavy_atom_Å": -0.8, "bonded_neighbours_Å": {"O71": "Al88 1.87, Al89 1.97, Mo120 1.89", "H100": "Cl123 1.31", "Mo120": "O122 1.68, O121 1.73, O71 1.89, O116 2.40, Cl124 2.25", "Cl123": "H100 1.31"}, "bader_charges_e": {"O71": -1.37, "H100": 0.38, "Mo120": 2.62, "Cl123": -0.4}, "gap_eV": {"r²SCAN+rVV10": 2.44, "HSE06-D3(BJ)": 3.6}, "dipole_e_Å": -0.32}, {"state": "the surface without what leaves", "energy_eV": 0.33, "lengths_Å": {"Mo120–O71": 1.89}, "height_of_its_Mo_above_the_undisturbed_layer's_highest_heavy_atom_Å": -0.8, "bonded_neighbours_Å": {"O71": "Al88 1.87, Al89 1.97, Mo120 1.89", "Mo120": "O122 1.68, O121 1.72, O71 1.89, O116 2.41, Cl124 2.26"}, "bader_charges_e": {"O71": -1.37, "Mo120": 2.61}, "gap_eV": {"r²SCAN+rVV10": 2.39, "HSE06-D3(BJ)": 3.55}, "dipole_e_Å": -0.28}], "positions_Å": {"the reaction's top": "O71 8.89 6.78 15.93; Al88 9.96 7.05 14.38; Al89 7.61 5.52 15.19; H100 9.61 6.38 16.65; O116 8.56 9.26 16.84; Mo120 7.46 7.46 17.39; O121 6.95 5.83 17.14; O122 6.05 8.34 17.28; Cl123 10.76 6.27 17.88; Cl124 7.93 7.64 19.56"}, "notes_on_the_results": {"doubts": ["Its saddle is so flat that the precursor's and the reacting atoms' vibrations show no unstable mode, so it may be only a shoulder."]}}, {"sort": "an attack at the O that anchors the inhibitor, with a ligand going to the face's Al", "equation": "[CHO₂]* + MoO₂Cl₂ → Cl* + [CHO₂]MoO₂Cl*", "outcome": "DFT converged a saddle, which in the learned potential leads from the whole precursor to the products. On the way in between the inhibitors, the potential found no hump that lay above both its own top of the reaction and a level 1.1 eV under the gas.", "doubts": ["Some of these results are doubtful; see the notes after them."], "values": [{"quantity": "energy of the saddle, from the layer and the gas apart", "eV": {"r²SCAN+rVV10": 0.02, "HSE06-D3(BJ)": -0.03, "optB88-vdW": 0.0, "rev-vdW-DF2": 0.19, "ωB97M-V": -0.05}, "agreement": "The slab's 5 methods with dispersion disagree on the sign, and span 0.24 eV."}, {"quantity": "barrier, from the bound precursor to the saddle", "eV": {"r²SCAN+rVV10": 0.92, "HSE06-D3(BJ)": 0.93, "optB88-vdW": 0.94, "rev-vdW-DF2": 0.93, "ωB97M-V": 0.83}, "agreement": "The slab's 5 methods with dispersion span 0.11 eV, or 12% of r²SCAN+rVV10's value."}, {"quantity": "reaction energy with all the products on the surface, from the layer and the gas apart", "eV": {"r²SCAN+rVV10": -0.51, "HSE06-D3(BJ)": -0.5, "optB88-vdW": -0.46, "rev-vdW-DF2": -0.26, "ωB97M-V": -0.66}, "agreement": "The slab's 5 methods with dispersion agree on the sign, and span 0.40 eV, or 78% of r²SCAN+rVV10's value."}], "states": [{"state": "the reaction's top", "energy_eV": 0.02, "lengths_Å": {"Mo120–O114": 2.14, "Cl123–Al89": 2.26, "Mo120–Cl123": 2.96}, "height_of_its_Mo_above_the_undisturbed_layer's_highest_heavy_atom_Å": 0.8, "other_changes_among_the_surface's_own_bonds": "O70–Al84 formed", "bonded_neighbours_Å": {"Al89": "O90 1.81, O71 1.87, O81 1.91, O78 1.97, O56 2.37, Cl123 2.26", "O114": "C113 1.30, Al75 1.99, Mo120 2.14", "Mo120": "O122 1.67, O121 1.67, O114 2.14, O106 2.55, Cl124 2.27, Cl123 2.96", "Cl123": "Al89 2.26, Mo120 2.96"}, "bader_charges_e": {"Al89": 2.59, "O114": -1.33, "Mo120": 2.54, "Cl123": -0.78}, "gap_eV": {"r²SCAN+rVV10": 2.41, "HSE06-D3(BJ)": 3.56}, "dipole_e_Å": -0.57}, {"state": "the products on the surface", "energy_eV": -0.51, "lengths_Å": {"Mo120–O114": 2.17, "Cl123–Al89": 2.18, "Mo120–Cl123": 4.34}, "height_of_its_Mo_above_the_undisturbed_layer's_highest_heavy_atom_Å": 0.9, "other_changes_among_the_surface's_own_bonds": "O70–Al84 formed", "bonded_neighbours_Å": {"Al89": "O90 1.83, O71 1.89, O81 1.93, O78 1.98, Cl123 2.18", "O114": "C113 1.30, Al75 1.96, Mo120 2.17", "Mo120": "O122 1.67, O121 1.68, O114 2.17, O118 2.25, O106 2.34, Cl124 2.28", "Cl123": "Al89 2.18"}, "bader_charges_e": {"Al89": 2.58, "O114": -1.33, "Mo120": 2.62, "Cl123": -0.84}, "gap_eV": {"r²SCAN+rVV10": 2.33, "HSE06-D3(BJ)": 3.36}, "dipole_e_Å": -0.51}], "notes_on_the_results": {"doubts": ["Bonds that the equation doesn't show have changed in the reaction's top (Al63–O104 parted), and its energy includes that."]}}], "rates": {"celsius": [250, 400, 550], "gas_pressure_Pa": 10, "log10_collisions_with_a_site_per_second": [4.2, 4.2, 4.1], "the_whole_molecule": {"vibrations": "estimated", "entropy_of_adsorption_J_per_mol_K_at_400_C_and_1_bar": -179, "desorption": {"log10_prefactor_per_second_at_400_C": 17.3, "arrhenius_activation_energy_eV_at_400_C": {"r²SCAN+rVV10": 0.76, "rev-vdW-DF2": 0.59, "optB88-vdW": 0.79, "HSE06-D3(BJ)": 0.81, "ωB97M-V": 0.73}, "log10_rate_constant_per_second": {"r²SCAN+rVV10": [9.9, 11.6, 12.6], "rev-vdW-DF2": [11.6, 12.9, "at once"], "optB88-vdW": [9.6, 11.3, 12.4], "HSE06-D3(BJ)": [9.5, 11.2, 12.3], "ωB97M-V": [10.2, 11.8, 12.8], "spread": [2.1, 1.7, null]}}, "log10_share_of_sites_taken_if_it_did_not_react": {"r²SCAN+rVV10": [-5.7, -7.4, -8.5], "rev-vdW-DF2": [-7.4, -8.7, -9.6], "optB88-vdW": [-5.4, -7.2, -8.3], "HSE06-D3(BJ)": [-5.2, -7.1, -8.2], "ωB97M-V": [-6.0, -7.6, -8.7], "spread": [2.2, 1.6, 1.4]}}, "reactions": [{"equation": "O–H* + MoO₂Cl₂ → O–MoO₂Cl* + HCl", "vibrations": "estimated", "over_its_transition_state_from_the_bound_molecule": {"log10_prefactor_per_second_at_400_C": 13.2, "arrhenius_activation_energy_eV_at_400_C": {"r²SCAN+rVV10": 1.1, "rev-vdW-DF2": 1.2, "optB88-vdW": 1.18, "HSE06-D3(BJ)": 1.2, "ωB97M-V": 1.21}, "log10_rate_constant_per_second": {"r²SCAN+rVV10": [2.7, 5.0, 6.5], "rev-vdW-DF2": [1.7, 4.3, 5.9], "optB88-vdW": [1.8, 4.4, 6.0], "HSE06-D3(BJ)": [1.7, 4.3, 5.9], "ωB97M-V": [1.6, 4.2, 5.8], "spread": [1.1, 0.8, 0.7]}}, "log10_reverse_rate_constant_per_second": {"r²SCAN+rVV10": [9.1, 10.0, 10.6], "rev-vdW-DF2": [8.7, 9.7, 10.4], "optB88-vdW": [8.5, 9.5, 10.2], "HSE06-D3(BJ)": [8.3, 9.4, 10.1], "ωB97M-V": [8.0, 9.2, 9.9], "spread": [1.1, 0.8, 0.7]}, "desorption_of_its_by_product": {"log10_prefactor_per_second_at_400_C": 15.1, "arrhenius_activation_energy_eV_at_400_C": {"r²SCAN+rVV10": 0.36, "rev-vdW-DF2": 0.31, "optB88-vdW": 0.39, "HSE06-D3(BJ)": 0.38, "ωB97M-V": 0.35}, "log10_rate_constant_per_second": {"r²SCAN+rVV10": [11.6, 12.4, 12.8], "rev-vdW-DF2": [12.1, 12.8, 13.2], "optB88-vdW": [11.3, 12.1, 12.7], "HSE06-D3(BJ)": [11.4, 12.3, 12.8], "ωB97M-V": [11.6, 12.4, 12.9], "spread": [0.8, 0.7, 0.5]}}, "log10_chance_that_a_colliding_molecule_reacts_before_it_leaves": {"r²SCAN+rVV10": [-7.3, -6.6, -6.1], "rev-vdW-DF2": [-9.9, -8.6, -7.8], "optB88-vdW": [-7.8, -7.0, -6.4], "HSE06-D3(BJ)": [-7.7, -7.0, -6.4], "ωB97M-V": [-8.6, -7.7, -7.0], "spread": [2.6, 2.0, 1.7]}, "log10_rate_per_site_per_second_if_it_were_the_only_reaction": {"r²SCAN+rVV10": [-3.1, -2.4, -2.0], "rev-vdW-DF2": [-5.7, -4.5, -3.7], "optB88-vdW": [-3.6, -2.8, -2.3], "HSE06-D3(BJ)": [-3.5, -2.8, -2.3], "ωB97M-V": [-4.4, -3.5, -2.9], "spread": [2.6, 2.1, 1.7]}}, {"equation": "[CHO₂]* + MoO₂Cl₂ → Cl* + [CHO₂]MoO₂Cl*, where the inhibitor's group is in square brackets", "note": "By r²SCAN+rVV10 at 250 °C its product mostly falls back, so its rate rests on the assumed further step, and would be higher if that is quicker.", "vibrations": "estimated", "over_its_transition_state_from_the_bound_molecule": {"log10_prefactor_per_second_at_400_C": 13.2, "log10_rate_constant_per_second": {"r²SCAN+rVV10": [3.8, 5.9, 7.2], "rev-vdW-DF2": [3.7, 5.8, 7.2], "optB88-vdW": [3.7, 5.8, 7.1], "HSE06-D3(BJ)": [3.8, 5.9, 7.2], "ωB97M-V": [4.7, 6.6, 7.8], "spread": [1.0, 0.8, 0.7]}}, "log10_rate_per_site_per_second_if_it_were_the_only_reaction": {"r²SCAN+rVV10": [-9.5, -10.4, -10.9], "rev-vdW-DF2": [-12.0, -12.3, -12.5], "optB88-vdW": [-10.0, -10.8, -11.2], "HSE06-D3(BJ)": [-9.6, -10.5, -11.0], "ωB97M-V": [-8.1, -9.3, -10.0], "spread": [3.9, 3.0, 2.5]}}]}, "notes_on_the_results": {"doubts": ["D3's coefficients for Mo switch near these structures, by a step of about 0.11 eV for each such atom, so HSE06-D3(BJ)'s values are less sure."]}}, "run_times": ["annealing of the layer with the learned potential PET-MAD and D3(BJ), 2 runs (119 to 121 atoms): 277 to 380 s each on 16 vCPUs (Intel Xeon).", "search for the precursor's poses on the layer with the learned potential PET-MAD and D3(BJ), 2 runs (124 to 126 atoms): 788 to 808 s each on 16 vCPUs (AMD EPYC).", "search for the precursor's reaction in the layer with the learned potential PET-MAD and D3(BJ), 4 runs (124 to 126 atoms): 2,620 to 3,925 s each on 16 vCPUs (AMD EPYC).", "r²SCAN+rVV10 relaxation of a molecule in the DFT code, with the learned potential PET-MAD choosing the steps, 2 runs (2 to 5 atoms): 15 to 22 s each on 8 vCPUs (AMD EPYC).", "r²SCAN+rVV10 single point of a molecule in the DFT code, with a search for lower electronic states, 2 runs (2 to 5 atoms): 16 to 33 s each on 8 vCPUs (AMD EPYC).", "r²SCAN+rVV10 relaxation, with the learned potential PET-MAD choosing the steps, 16 runs (119 to 126 atoms): 40 to 160 s each on 16 vCPUs (AMD EPYC, Intel Xeon).", "anneals by molecular dynamics, and relaxations with a learned potential, and not DFT, 8 runs (124 to 126 atoms): 118 to 200 s each on one shared H100.", "r²SCAN+rVV10 single point, with a search for lower electronic states, 14 runs (119 to 126 atoms): 45 to 253 s each on 16 vCPUs (AMD EPYC, Intel Xeon).", "r²SCAN+rVV10 search for a saddle in the DFT code, with the learned potential PET-MAD choosing the steps, 5 runs (124 to 126 atoms): 96 to 586 s each on 16 vCPUs (Intel Xeon).", "rev-vdW-DF2 single point, with a search for lower electronic states, 2 runs (119 to 121 atoms): 35 s each on 16 vCPUs (AMD EPYC).", "optB88-vdW single point, with a search for lower electronic states, 2 runs (119 to 121 atoms): 44 to 117 s each on 16 vCPUs (AMD EPYC, Intel Xeon).", "HSE06-D3(BJ) single point, with a search for lower electronic states, 2 runs (119 to 121 atoms): 155 to 290 s each on 16 vCPUs (AMD EPYC, Intel Xeon).", "ωB97M-V single point, with a search for lower electronic states, 2 runs (119 to 121 atoms): 350 to 1,182 s each on 16 vCPUs (AMD EPYC, Intel Xeon).", "rev-vdW-DF2 single point of a molecule in the DFT code, with a search for lower electronic states, 2 runs (2 to 5 atoms): 15 to 16 s each on 8 vCPUs (AMD EPYC).", "optB88-vdW single point of a molecule in the DFT code, with a search for lower electronic states, 2 runs (2 to 5 atoms): 11 to 15 s each on 8 vCPUs (AMD EPYC).", "HSE06-D3(BJ) single point of a molecule in the DFT code, with a search for lower electronic states, 2 runs (2 to 5 atoms): 14 to 23 s each on 8 vCPUs (AMD EPYC).", "ωB97M-V single point of a molecule in the DFT code, with a search for lower electronic states, 2 runs (2 to 5 atoms): 35 to 38 s each on 8 vCPUs (AMD EPYC).", "rev-vdW-DF2 single points on 6 structures in the DFT code, with a search for lower electronic states, 2 runs (124 to 126 atoms): 199 to 220 s each on 16 vCPUs (AMD EPYC).", "optB88-vdW single points on 6 structures in the DFT code, with a search for lower electronic states, 2 runs (124 to 126 atoms): 182 to 278 s each on 16 vCPUs (AMD EPYC).", "HSE06-D3(BJ) single points on 6 structures in the DFT code, with a search for lower electronic states, 2 runs (124 to 126 atoms): 872 to 1,002 s each on 16 vCPUs (AMD EPYC).", "ωB97M-V single points on 6 structures in the DFT code, with a search for lower electronic states, 2 runs (124 to 126 atoms): 4,230 to 7,695 s each on 16 vCPUs (AMD EPYC, Intel Xeon).", "r²SCAN+rVV10 force constants by finite differences in the DFT code, 6 runs (119 to 126 atoms): 155 to 967 s each on 16 vCPUs (AMD EPYC, Intel Xeon).", "r²SCAN+rVV10 force constants by finite differences in the DFT code (5 atoms): 143 s on 8 vCPUs (AMD EPYC)."]}